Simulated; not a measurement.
{"molecule": "LiBr", "what": "The cross section and rate for the ionisation of lithium bromide by electrons, with its polarisability, in the gas", "formula": "BrLi", "about": "Each species is calculated as one molecule in vacuum, in its lowest form found. Molecules are chosen to fill series, and some have never been made.", "series": ["The ions of MBr, in the gas", "The ions of LiX, in the gas"], "method": {"structure": "The lowest form found of the neutral, a singlet, from starts that the learned potential OrbMol-v2 proposed. It was relaxed in ωB97X-D3(BJ), in PySCF.", "cross_section": "The binary-encounter-Bethe (BEB) model of Kim and Rudd (Phys. Rev. A 50, 3954), a formula with no fitted constant, on the binding and kinetic energies of Hartree–Fock orbitals from PySCF 2.15.1. Those are in def2-TZVP. The level with the largest share (95%) of the orbital that ωB97X-D3(BJ)'s ion lacks is moved to ωB97M-V's vertical ionisation energy, as is any that lies above that, and the others keep Hartree–Fock's energies, which are often too deep. The rates depend strongly on those levels, so they're rougher than the peak. It's the total over all the ions that a collision gives, but leaves out excitation followed by autoionisation. Orbitals of like energies are listed together. Atoms beyond Ne have that basis uncontracted, and SBKJC core potentials, after Huo and Kim (Chem. Phys. Lett. 319, 576). Ionisation from those cores is left out.", "on_G₀W₀'s_levels": "The same sum, on ωB97X-D3(BJ)'s orbitals in that basis, with their binding energies from PySCF's G₀W₀ (density-fitted, by analytic continuation), and with no level moved. Each estimates a band of the photoelectron spectrum, without spin–orbit coupling, though beyond about 20 eV a real band often breaks up into satellites. Levels that DFT puts deeper than 40 eV only keep DFT's energies, and are marked so. A level's make-up is Löwdin's, in the free atoms' orbitals.", "dipole_and_polarisability": "ωB97M-V without its VV10 term, in PySCF, with all electrons in x2c-TZVPPall and diffuse functions. The polarisability is the electronic part alone, from the dipole in small static fields."}, "checks_against_measurements": ["On 13 measured peak cross sections of main-group molecules (etchants, CO2 and halides of Si, Ga, Ge and Sn), BEB on Hartree–Fock's levels is off by a mean of 1.54 Å² (20.6%), and it misses the limits that were set beforehand (20% in values, 50% in their differences, and 85% of those with the right sign). Its mean signed error is -9.8%, and its largest is 3.71 Å². Its differences between related molecules are 38% off, and 10 of the 11 that are clearly not zero have the right sign. On those 13, BEB on G₀W₀'s levels is off by 22.7%, and misses the limits too. On 7 more (alcohols, oxides of nitrogen and C2H2), which are too few to judge, the two are off by 12.5% and 20.6%, or 16.1% and 19.5% with a rough value for SiMe4.", "The rates, and the cross sections away from the peak, aren't checked.", "On 240 measured photoelectron bands up to 20 eV, of 50 small closed-shell molecules with no metal (matched in order), G₀W₀ is off by a mean of 0.24 eV (1.6%) and at most 1.0 eV, which passes the limit of 3% that was set beforehand. On 58 measured first bands of closed shells, many with heavy atoms, G₀W₀ is off by a mean of 0.15 eV (1.3%) and at most 0.5 eV, which passes the limit of 3% that was set beforehand. Radicals' aren't checked.", "On 16 measured polarisabilities (of hydrides, halides, three metallocenes and OsO4), ωB97M-V is off by a mean of 0.31 Å³ (3.6%), which passes the limit of 6% that was set beforehand, as do its trends. It had no case like this one, so this counts as unchecked."], "vertical_ionisation_energy_eV": {"ωB97M-V": 9.19, "PBE0-D3(BJ)": 9.24, "r²SCAN-D4": 9.28, "B2GP-PLYP-D3(BJ)": 9.19, "CCSD(T)": 9.23}, "Hartree–Fock_orbitals_[binding_eV,kinetic_eV,electrons]": [[9.5, 16.4, 4, "moved to the ionisation energy"], [10.3, 17.8, 2], [25.4, 13.2, 2], [67.8, 98.1, 2]], "BEB_cross_section_Å²": {"10 eV": 0.377, "12 eV": 1.6, "15 eV": 3.23, "20 eV": 5.07, "30 eV": 6.79, "50 eV": 7.51, "70 eV": 7.21, "100 eV": 6.48, "200 eV": 4.63, "500 eV": 2.51, "1000 eV": 1.48}, "its_peak": {"eV": 49, "Å²": 7.51}, "BEB_rate_coefficient_for_Maxwellian_electrons_m³_per_s": {"kT = 2 eV": {"value": 6.7e-16, "with_the_methods'_highest_and_lowest_ionisation_energies": [6.4e-16, 6.7e-16]}, "kT = 3 eV": {"value": 4.2e-15, "with_the_methods'_highest_and_lowest_ionisation_energies": [4.1e-15, 4.2e-15]}, "kT = 5 eV": {"value": 2e-14, "with_the_methods'_highest_and_lowest_ionisation_energies": [2e-14, 2e-14]}, "kT = 10 eV": {"value": 7.7e-14, "with_the_methods'_highest_and_lowest_ionisation_energies": [7.6e-14, 7.7e-14]}}, "on_G₀W₀'s_levels": {"G₀W₀_levels_[binding_eV,kinetic_eV,electrons,make-up]": [[9.2, 16.5, 4, "99% Br 4p"], [10.0, 18.0, 2, "95% Br 4p"], [22.0, 13.5, 2, "96% Br 4s"], [58.7, 98.0, 2, "100% Li 1s", "DFT's"]], "BEB_cross_section_Å²": {"10 eV": 0.346, "12 eV": 1.63, "15 eV": 3.28, "20 eV": 5.12, "30 eV": 6.95, "50 eV": 7.71, "70 eV": 7.4, "100 eV": 6.66, "200 eV": 4.76, "500 eV": 2.58, "1000 eV": 1.52}, "its_peak": {"eV": 49, "Å²": 7.71}, "BEB_rate_coefficient_for_Maxwellian_electrons_m³_per_s": {"kT = 2 eV": 6.8e-16, "kT = 3 eV": 4.3e-15, "kT = 5 eV": 2.1e-14, "kT = 10 eV": 7.9e-14}, "agreement": "Its first level, at 9.24 eV, is 1% below ωB97M-V's vertical ionisation energy without its spin–orbit shift. Its peak is 3% above that on Hartree–Fock's levels, and its rate at kT = 3 eV is 1% above theirs."}, "in_ωB97M-V": {"dipole_moment_D": 7.16, "mean_polarisability_Å³": 5.43}, "atoms_in_ωB97X-D3(BJ)_Å": "Li 0.000 0.000 0.000; Br -1.347 -1.679 -0.271", "run_times": ["ωB97X-D3(BJ) relaxations of a neutral species, with its vibrations, and its single points in four functionals and with spin–orbit coupling, and its ions at that structure, its Hartree–Fock orbitals and its dipole in small fields, in PySCF (2 atoms): 49 s on 4 vCPUs (AMD EPYC).", "ωB97X-D3(BJ) single points of a neutral and its cation, with the neutral's Hartree–Fock orbitals and G0W0 levels, in PySCF (2 atoms): 13 s on 4 vCPUs (AMD EPYC)."]}